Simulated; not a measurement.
{"formula": "Cu2GaAlS4", "space_group": "I-4", "property": "surface energy and band edges", "of": {"face": "(1 0 1)", "terminations": ["S, with Ga at 0.57 Å, S at 1.17 Å and Al at 1.75 Å beneath it as cut", "Cu, with S at 0.61 Å, Cu at 1.18 Å, S at 1.79 Å and Al at 2.37 Å beneath it as cut"]}, "method": {"name": "r²SCAN on a slab, with HSE06 for the band edges that are marked so", "program": "dft", "known_error": "In our tests on ten faces, ionisation energies were on average 0.4 eV off in HSE06 and 0.8 in r²SCAN, and up to 1.1 and 1.7 too low (MgO), and seven faces' affinities 0.3 and 0.4 eV off on average, and up to 0.9 and 1.2; the surface energy is untested."}, "notes": ["The cut breaks 9.6 Cu–S (2.30 Å) and 3.2 Ga–S (2.29 Å) bonds per nm², for the two new faces together.", "The slab's two sides differ, so its energy and stress are their means, and any pair of numbers is in the order of the terminations.", "The slab is bare and stoichiometric. A learned potential (PET-OMat) chose its cut and starting positions, from which r²SCAN relaxed it, with its middle held. A reconstruction may have been missed.", "The remaining notes are on the crystal's structure and ground state.", "r²SCAN puts Cu's and Ag's filled d levels too high, so such a compound's gap is typically 0.6 to 1.1 eV too narrow, and can close."], "caution": "Some of these results are doubtful; see the notes after them.", "structure": {"cell": {"a": 5.308, "c": 10.49}, "sites": [["Cu", "2a", 0, 0, 0], ["Cu", "2c", 0, 0.5, 0.25], ["Ga", "2b", 0, 0, 0.5], ["Al", "2d", 0, 0.5, 0.75], ["S", "8g", 0.2466, 0.2521, 0.626]], "relaxed_in": "r²SCAN", "starting_structure": "a calculated one from the Materials Project", "slab": {"atoms": 40, "thickness_A": 23.7, "surface_cell": {"a": 5.31, "b": 6.45, "gamma": 114.3}}}, "values": {"mean_surface_energy_J_per_m2": 0.57, "ionisation_energy_eV": [5.53, 5.36], "electron_affinity_eV": [3.82, 3.65], "ionisation_energy_hse06_eV": [6.19, 6.04], "electron_affinity_hse06_eV": [3.58, 3.43], "mean_tensile_surface_stress_averaged_over_directions_N_per_m": -0.1, "outer_atoms_move_out_from_slab_middle_A": [{"S": -0.01}, {"Cu": -0.84}]}, "ground_state": {"method": "r²SCAN", "program": "dft", "energy_above_hull_meV_per_atom": 1, "magnetic_order": "none"}, "notes_on_the_results": {"notes": ["Relaxing moves Cu atoms by up to 1.0 Å, so the values are of a face that has rearranged, and may no longer end as it was cut.", "Another cut of this face gives 0.64 J/m², as the mean of its two sides."]}, "run_times": {"this_property": ["The learned potential PET-OMat, first guess at the structure, which DFT may not use (8 atoms): 7 s on 4 vCPUs (AMD EPYC).", "The learned potential PET-OMat, screening and relaxations of candidate slabs, 3 runs (at most 128 atoms): from 32 s (1 face) to 3.8 min (14 faces) on 16 vCPUs (AMD EPYC), summing to 5.2 min.", "r²SCAN single point, 15 runs: from 11 s (48 atoms, 3 k-points, cell with vacuum) to 3.1 min (72 atoms, 44 k-points, cell with vacuum) on 16 vCPUs (AMD EPYC), summing to 9.2 min.", "r²SCAN single point, 6 runs: from 11 s (8 atoms, 112 k-points) to 19 s (24 atoms, 6 k-points, cell with vacuum) on 4 vCPUs (AMD EPYC), summing to 91 s.", "r²SCAN relaxation in a fixed cell, 8 runs (cell with vacuum): from 17 s (24 atoms, 12 k-points, 5 steps) to 77 s (72 atoms, 8 k-points, 7 steps) on 16 vCPUs (AMD EPYC), summing to 4.4 min.", "r²SCAN single point with band energies, 4 runs (cell with vacuum): from 47 s (40 atoms, 16 k-points, bands at 29 k-points) to 3.2 min (72 atoms, 8 k-points, bands at 22 k-points) on 16 vCPUs (AMD EPYC), summing to 5.8 min.", "r²SCAN single point with band energies, 2 runs (8 atoms, bands at 1 k-point): 7 s (75 k-points) and 7 s (4×4×4 k-mesh) on 4 vCPUs (AMD EPYC).", "HSE06 single point with band energies (8 atoms, 75 k-points, bands at 1 k-point): 16 s on 16 vCPUs (AMD EPYC).", "HSE06 single point, 4 runs (cell with vacuum): from 2.8 min (24 atoms, 4 k-points) to 6.4 min (48 atoms, 3 k-points) on 16 vCPUs (AMD EPYC), summing to 16 min.", "Together these used 11 vCPU-hours.", "These runs were for 4 cuts of its faces together."]}}